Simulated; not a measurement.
{"formula": "KTlZnCl4", "space_group": "P2_1/m", "property": "band gap", "method": {"name": "HSE06, without phonons or spin–orbit coupling, but for the values that name the coupling", "program": "dft", "known_error": "In our tests on ten halides of Tl or Pb, HSE06 without spin–orbit coupling missed the measured gap by 0.3 eV on average, either way."}, "notes": ["HSE06's band edges were sought on its k-mesh, at points where the ground state's bands lie at or near their edges, and where its own levels pointed to a narrower gap. So a place that symmetry doesn't fix is usually taken from those bands, and is only rough.", "The change that spin–orbit coupling makes to the gap is from HSE06 made self-consistent with it.", "In our tests on five halides of Tl or Pb, HSE06's gap with the coupling was 0.4 to 1.0 eV narrower than the measured one.", "Coordinates of k are in the reciprocal axes of the conventional cell."], "values": {"band_gap_eV": 5.35, "gap_type": "indirect", "valence_top_at": "near k = (0, 0.41, 0.5)", "conduction_bottom_at": "zone-boundary point k = (0, 0, 0.5)", "least_direct_gap_eV": 5.52, "least_direct_gap_at": "zone-boundary point k = (0, 0, 0.5)", "band_gap_with_spin_orbit_eV": 5.12, "least_direct_gap_with_spin_orbit_eV": 5.23}, "structure": {"cell": {"a": 6.621, "b": 6.919, "c": 8.961, "beta": 110.05}, "sites": [["K", "2e", 0.1983, 0.25, 0.0359], ["Tl", "2e", 0.2991, 0.25, 0.5835], ["Zn", "2e", 0.7981, 0.25, 0.2168], ["Cl", "2e", 0.575, 0.25, 0.3556], ["Cl", "2e", 0.6277, 0.25, 0.9495], ["Cl", "4f", -0.0237, 0.494, 0.7239]], "relaxed_in": "r²SCAN+rVV10", "starting_structure": "a calculated one from the Alexandria database"}, "ground_state": {"method": "r²SCAN+rVV10", "program": "dft", "energy_above_hull_meV_per_atom": 4, "band_gap_eV": 4.71, "band_gap_with_spin_orbit_eV": 4.47, "magnetic_order": "none"}, "run_times": {"this_property": ["HSE06 single point with band energies, 2 runs (14 atoms): 13 s (12 k-points, bands at 2 k-points) and 31 s (18 k-points, bands at 9 k-points) on 16 vCPUs (Intel Xeon).", "HSE06+SOC single point with band energies (14 atoms, 12 k-points, bands at 2 k-points): 2.0 min on 16 vCPUs (Intel Xeon).", "Together these used 44 vCPU-minutes."]}}